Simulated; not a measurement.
{"step": "TiBr* → Ti* + Br*", "covered_by": "Al(CH3)*, 8 in the cell, or 5.7 a nm²", "face": "Al₃Ti(110)", "about": "Part of a network of reactions for the thermal atomic layer deposition of Al3Ti on itself. The slab was cut from the crystal at rev-vdW-DF2's lattice (a = 3.833, c = 8.610 Å), and is 8.1 Å thick, with its lowest 57% of atoms held and Al outermost. In rev-vdW-DF2 it had the lowest surface energy of 23 endings of 9 low-index faces that aren't polar, each in its smallest cell, at chemical potentials midway between those of the film's equilibria with its two neighbouring solids. In rev-vdW-DF2's tests of this slab with Cl, CO and an adatom, a finer k-mesh than the energies' moved an energy of adsorption by up to 0.03 eV (1.9%), a wider cell (where the site was the same) by 0.007 eV (0.5%), and more held layers by 0.07 eV (4.5%), where the percentages are of those energies' mean size.", "method": "Plane-wave PAW DFT in our DFT code. rev-vdW-DF2 made the structures and vibrations, from starts that learned potentials proposed, and r²SCAN+rVV10, optB88-vdW and RPBE are single points on those structures. optB88-vdW is close kin to rev-vdW-DF2, so their agreement shows little. RPBE has no dispersion, so it binds large fragments too weakly, to the slab and to each other. A star marks what is adsorbed. Energies are electronic, with no zero-point energy unless they say so. PET-MAD ran with D3 dispersion. The slab is Al66Ti18, with its lowest 48 atoms held, in a cell of 1.40 nm² by 25 Å, with a dipole correction. Its k-mesh is 2×2 shifted for structures and 3×3 shifted for energies, which are extrapolated from a Gaussian smearing of 0.2 eV. Each energy had a search for lower electronic states. rev-vdW-DF2's also tested for a magnet, and the other methods have spin only where it found one. In a bond or a structure the slab's atoms are marked (s) and the layer's (l), and z is from the slab's highest atom under the layer alone. Atoms count as bonded within 1.22 times the sum of their covalent radii plus 0.1 Å, and hollows of different stacking aren't told apart. Wavenumbers are with the slab held still, so by the reduced mass the stretch of a bond to one of its atoms is too low, by up to about half where that atom is much the lighter. The layer is held still too, so the stretch of a heavy atom's bond to one of its light atoms can be several times too low. The layer's copies are spectators, and whatever the equation names is added to them. Every structure has that same count, which stay whole on the slab but are arranged anew, and its energy is taken against the layer alone, as its own search arranged it, which needn't be the lowest way. What is added can squeeze the spectators into the rest of a small cell, which can cost more than on a wide face at this coverage. Only a metal atom that is added, bare or in a complex, may bond to spectators, and not if one of its ligands is their like. Any other bond to one counts as another species, and so as another step. Whether such a layer would form, or last at a process's temperature, isn't tested here. Each reactant and product is at its lowest found, in a cell of its own with the whole layer.", "the_layer_alone_in_rev-vdW-DF2": {"copies_by_their_bonds": {"Al to 5 Al": 3, "Al to 4 Al and 1 Ti": 2, "Al to 2 Al": 2, "Al to 3 Al and 1 Ti": 1}, "contacts_of_bonding_length_between_copies": {"Al–Al": 6}}, "search": "The learned potential PET-MAD began 18 scans and 40 guesses with the bonds half made, tried tops in 80 further arrangements of the spectators, and refined the lowest. DFT tried 3 of its lowest paths, and a lower one may exist. Moves between sites, of the spectators too, are taken to be faster than the step.", "known_errors": ["Against 15 barriers of small molecules on Ru, Rh, Ir and NiAl, derived from measurements (three are those of functionals that match molecular beams, one of them RPBE), the mean absolute error was 0.41 eV (46% of the mean size) in rev-vdW-DF2, 0.50 (55%) in r²SCAN+rVV10, 0.35 (39%) in optB88-vdW and 0.16 (18%) in RPBE. On average rev-vdW-DF2 put the 7 from the gas 0.56 eV (77%) too low, the 5 splittings on the surface 0.29 eV (31%) too low and the 3 recombinations 0.28 eV (22%) too high. In rev-vdW-DF2, 29 differences between them of over 0.2 eV (0.87 on average) were 58% off, and 86% had the right sign. So rev-vdW-DF2 missed our pass mark (0.2 eV and 25%, with differences under 50% off and 85% right in sign). RPBE met it. Trends between faces are barely tested. No measured case had a halogen, a precursor or a large ligand, or was on Mo or a silicide.", "In all 26 whole reactions that were checked against tabulated enthalpies (of metal halides, carbonyls and RuO₄), all four methods put the way from the gaseous precursor to the film too far uphill, by a mean 1.6 to 1.9 eV a molecule (47% to 57% of the mean size). Their spread doesn't show this error, and how it's shared among the steps is unknown.", "That check is of clean faces. Among spectators only two values were checked, water's binding among O on Ru and CO's barrier to burning among O on Rh (with 0.44 of a layer, against the measured 0.5), and the mean absolute error was 0.18 eV (20% of the mean size) in rev-vdW-DF2, 0.33 (37%) in r²SCAN+rVV10, 0.18 (21%) in optB88-vdW and 0.27 (30%) in RPBE. These are too few for a pass.", "A lower arrangement may exist. A fragment that is no step's reactant has seldom had such a start.", "Of 161 random states and tops on covered faces, a search twice as long from another seed found one lower by over 0.1 eV for 29 (18%), by 1.12 eV at most, and only a higher one for 25. It found one for 1 of the 2 that had none.", "In 14 random cases with no spin in the narrower cells, VASP's r²SCAN+rVV10 gave the saddles' heights over their two ends within 0.008 eV of this program's on average (1.0% of their mean size), and 0.04 eV at worst."], "outcome": "The top is a saddle that was converged on DFT's forces, with a negative curvature along its mode. DFT relaxations from its two sides gave the structures before and after it. Those could stop at 0.05 eV/Å, so either may be a shelf and no true minimum.", "top_above_the_reactants_eV": {"covered": {"r²SCAN+rVV10": 1.55, "optB88-vdW": 1.41, "RPBE": 1.68}, "clean": {"r²SCAN+rVV10": 1.27, "optB88-vdW": 1.22, "RPBE": 1.31}}, "top_above_the_products_eV": {"covered": {"r²SCAN+rVV10": 1.07, "optB88-vdW": 0.86, "RPBE": 1.19}, "clean": {"r²SCAN+rVV10": 0.3, "optB88-vdW": 0.36, "RPBE": 0.31}}, "reaction_energy_eV": {"covered": {"rev-vdW-DF2": 0.51, "r²SCAN+rVV10": 0.48, "optB88-vdW": 0.55, "signs": "agree"}, "clean": {"rev-vdW-DF2": 0.86, "r²SCAN+rVV10": 0.97, "optB88-vdW": 0.87, "RPBE": 1.0}}, "rise_of_the_top_from_the_clean_face_eV": {"r²SCAN+rVV10": -0.16, "optB88-vdW": -0.51, "RPBE": 0.23, "signs": "differ, but only by RPBE's"}, "rates": {"about": "By transition-state theory, at kT/h over the highest in free energy of the top and the two sides, with no tunnelling, diffusion or count of equivalent paths. Where two fragments meet, a constant is per site, and is to be multiplied by both coverages. The adsorbate's atoms vibrate harmonically on a rigid slab, with imaginary modes and those under 50 cm⁻¹ raised to that, which understates the entropy of what is loosely bound. They leave out the layer's own vibrations and the entropy of its arrangements.", "°C": [200, 300, 400], "forward": {"rev-vdW-DF2_zero_point_change_to_the_top_eV": -0.01, "rev-vdW-DF2_prefactor_over_the_top_at_300_°C_per_s": "2.1e+12", "log10_rate_constant_per_s": {"rev-vdW-DF2": [-2.7, -0.1, 1.8], "r²SCAN+rVV10": [-4.0, -1.2, 0.9], "optB88-vdW": [-2.6, 0.0, 1.9], "RPBE": [-5.4, -2.3, -0.1], "range": [2.8, 2.3, 2.0], "range_without_RPBE": [1.4, 1.2, 1.0]}}, "backward": {"rev-vdW-DF2_zero_point_change_to_the_top_eV": -0.01, "rev-vdW-DF2_prefactor_over_the_top_at_300_°C_per_s": "1.9e+12", "log10_rate_constant_per_s": {"rev-vdW-DF2": [2.6, 4.3, 5.5], "r²SCAN+rVV10": [0.9, 2.9, 4.3], "optB88-vdW": [3.2, 4.8, 5.9], "RPBE": [-0.3, 1.9, 3.5], "range": [3.5, 2.9, 2.4], "range_without_RPBE": [2.3, 1.9, 1.6]}}}, "in_rev-vdW-DF2": {"apart": {"TiBr*": "Ti to 5 Al; Ti to a spectator's Al (×2)", "Ti*": "Ti to 5 Al; Ti to a spectator's C (×2); Ti to a spectator's Al (×2)", "Br*": "Br to 2 Al"}, "along_the_path": {"before": {"eV_against_the_top_on_the_structures_mesh": -1.05, "parting_Ti1–Br2_Å": 2.38, "bonded": "Ti to 5 Al; Ti to a spectator's Al"}, "top": {"eV_against_the_top_on_the_structures_mesh": 0.0, "parting_Ti1–Br2_Å": 3.4, "bonded": "Ti to 5 Al and 1 Ti; Br to 1 Al; Ti to a spectator's Al (×2); Ti to a spectator's C; Ti to a spectator's H"}, "after": {"eV_against_the_top_on_the_structures_mesh": -0.21, "parting_Ti1–Br2_Å": 4.53, "bonded": "Ti to 5 Al; Br to 1 Al; Ti to a spectator's Al (×2); Ti to a spectator's C"}}, "at_the_top": {"bonds_to_the_slab_Å": {"Ti1–Al(s)": [2.64, 2.72, 2.75, 2.94, 2.97], "Ti1–Ti(s)": [3.4], "Br2–Al(s)": [2.5]}, "bader_charge_e": "not given, as its basins were doubtful", "work_function_eV": {"the_layer_alone": 4.36, "with_it": 4.3}, "wavenumbers_cm-1": "29 58 127 148 184 219", "to_the_nearest_spectators_Å": ["Ti1–Al(l) 2.78", "Ti1–Al(l) 3.15", "Ti1–C(l) 2.60", "Ti1–H(l) 2.10", "Br2–Al(l) 3.83"]}}, "doubts": ["Some of these results are doubtful; see the notes after them."], "notes_on_the_results": {"doubts": ["TiBr* on the clean face had the program's warning on its electronic state: unconfirmed state.", "In rev-vdW-DF2 1 of 5 starts of Br* didn't stay as they were. The lowest of those bonded to a spectator, or changed or pushed off one, 0.40 eV below the given state, which may be short-lived.", "On a rigid slab the saddle has no imaginary mode, so its lowest one is left out of the rates.", "The clean face's top had the program's warning on its electronic state: unconfirmed state."]}, "run_times": ["a search for a fragment's layers with the learned potential PET-MAD (194 atoms): 8,854 s on 16 vCPUs (AMD EPYC).", "anneals by molecular dynamics, and relaxations with a learned potential, and not DFT (124 atoms): 138 s on one shared H100.", "relaxations with a learned potential, and not DFT (124 atoms): 2 s on one shared H100.", "rev-vdW-DF2 relaxation of a slab in our DFT code, 5 runs (124 atoms): 202 to 1,044 s each on 16 vCPUs (AMD EPYC, Intel Xeon).", "rev-vdW-DF2 single point on a slab in our DFT code, with a search for lower electronic states, 3 runs (124 atoms): 39 to 263 s each on 16 vCPUs (AMD EPYC, Intel Xeon).", "a search for a fragment's poses with the learned potential PET-MAD (86 atoms): 97 s on 16 vCPUs (AMD EPYC).", "a search for a step's saddles with the learned potential PET-MAD, 2 runs (86 to 126 atoms): 556 to 4,154 s each on 16 vCPUs (AMD EPYC, Intel Xeon).", "a search for a fragment's poses among spectators with the learned potential PET-MAD (126 atoms): 791 s on 16 vCPUs (AMD EPYC).", "rev-vdW-DF2 search for a saddle and its ends in our DFT code, with the learned potential PET-MAD choosing the steps (126 atoms): 9,957 s on 16 vCPUs (Intel Xeon).", "r²SCAN+rVV10 single point on a slab in our DFT code, with a search for lower electronic states, 2 runs (124 to 126 atoms): 127 to 187 s each on 16 vCPUs (AMD EPYC, Intel Xeon).", "optB88-vdW single point on a slab in our DFT code, with a search for lower electronic states, 2 runs (124 to 126 atoms): 47 to 67 s each on 16 vCPUs (AMD EPYC, Intel Xeon).", "RPBE single point on a slab in our DFT code, with a search for lower electronic states, 2 runs (124 to 126 atoms): 37 to 54 s each on 16 vCPUs (AMD EPYC, Intel Xeon).", "rev-vdW-DF2 single point on a slab in our DFT code, with a search for lower electronic states (126 atoms): 171 s on 32 vCPUs (AMD EPYC).", "rev-vdW-DF2 force constants of an adsorbate by finite differences in our DFT code (126 atoms): 571 s on 16 vCPUs (Intel Xeon)."]}